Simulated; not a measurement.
{"formula": "SiC", "space_group": "F-43m", "property": "point defect", "of": {"defect": "P on C's site"}, "method": {"name": "r²SCAN supercell at one k-point, searched from several starting structures in PBEsol, corrected for its size, and set against HSE06's band edges, with the energies of the states that are stable or nearly so from a larger supercell of 144 atoms", "program": "VASP 6.6.1, with our DFT code for the band edges and the permittivity, and pydefect 0.10.1 for the correction", "known_error": "Twenty donors' levels were 0.15 eV from measured ones on average, but the seven deeper than 0.1 eV were 0.4 off and the worst 1.4; formation energies were 0.5 eV off for Schottky and Frenkel pairs, nearly all in halides, and a like calculation of neutral oxygen vacancies was 0.8 eV off; those tests had no larger supercell."}, "notes": ["Charges from +1 to −1 were calculated, in a supercell of 72 atoms whose images lie 9.7 Å apart. There, at one mean-value k-point, away from Γ, VASP relaxed seven defect structures with PBEsol, and then, with r²SCAN, the best at each charge that the defect held. A relaxation stops, often at its first step in the second functional, once it is predicted to gain under 4 meV more in the first or 8 meV in the second, and that gain is counted. One that runs out of steps may have up to 50 meV left. The size correction (after Kumagai and Oba) uses a static permittivity of 9.8.", "A DX centre isn't ruled out, since the search has missed that deep state of charge −1 in other such donors. Only the nearest neighbours are listed, so longer bonds may be left out.", "The remaining notes are on the crystal's structure and ground state.", "The gap in r²SCAN is typically 20 to 30% too narrow, by our tests."], "caution": "The crystal's structure or ground state is in some doubt; see the notes after the results.", "values": {"host_band_gap_eV": 2.23, "stable_charges": [1, 0], "further_charges_may_be_stable": true, "transition_levels": [{"charges": "+1/0", "above_valence_band_eV": 2.19, "below_conduction_band_eV": 0.04, "kind": "shallow donor"}], "formation_energy_with_fermi_level_at_valence_band_top_eV": {"+1": -0.12, "0": 2.07}, "formation_energy_with_fermi_level_in_mid_gap_eV": 1.0, "growth_for_these_energies": {"favours_the_defect": "most", "chemical_potentials_from_elements_at_0_K_eV": {"P": -0.11, "C": -0.34}, "in_equilibrium_with": ["solid SiP from the Materials Project"]}}, "measured": ["Measured on SiC (6H, P63mc): defect level below the conduction band 0.135 eV (for P, donor).", "Measured on SiC (4H, P63mc): defect level below the conduction band 93 meV (for P, donor, deeper of two levels).", "Measured on SiC (4H, P63mc): defect level below the conduction band 53 meV (for P, 300 K, donor, hexagonal site).", "Measured on SiC (6H, P63mc): defect level below the conduction band 70 meV (for P, donor, one of two levels)."], "structure": {"cell": {"a": 4.356}, "sites": [["Si", "4a", 0, 0, 0], ["C", "4c", 0.25, 0.25, 0.25]], "relaxed_in": "r²SCAN", "starting_structure": "a measured one from the Crystallography Open Database"}, "ground_state": {"method": "r²SCAN", "program": "our DFT code", "energy_above_hull_meV_per_atom": 0, "magnetic_order": "none"}, "notes_on_the_results": {"notes": ["Aligned by the mean electrostatic potential, HSE06's valence-band top lies 0.50 eV below r²SCAN's, and its conduction-band bottom 0.01 eV above r²SCAN's, whose gap is 1.72 eV with the supercell's settings. Unless it is said below, a deep level stays put while those edges move, so its depth changes by that edge's shift.", "With r²SCAN, VASP also relaxed the states that are stable or nearly so in a larger supercell, of 144 atoms whose images lie 12.7 Å apart, and corrected them likewise. That changed their energies by −0.05 eV at +1. The results include those changes, while the structures and any other state's energy are the first cell's. Counting from the valence-band top, the first cell alone gave (+1/0) shallow, about 0.042 eV from the conduction-band bottom by a hydrogen-like model.", "The level (+1/0) is shallow: no deeper state of its electron was found by a search that began in PBEsol, and a hydrogen-like model with a calculated band mass of 0.29 free-electron masses binds it by roughly 0.042 eV.", "At a charge of +1, it has 4 Si at 2.15 Å, where C had 4 Si at 1.89 Å.", "With the Fermi level less than 0.12 eV above the valence-band top its energy is below zero, so it would form until it had pushed the Fermi level back.", "The remaining notes are on the crystal's structure and ground state.", "One structure of this formula that might lie lower, SiC (space group R3m, with 98 atoms in its primitive cell), went uncalculated, so the energy above the hull may be too low."]}, "run_times": {"this_property": ["Our DFT code, r²SCAN single point (2 atoms, 432 k-points): 3 s on 4 vCPUs (AMD EPYC).", "Our DFT code, HSE06 single point with band energies (2 atoms, 432 k-points, bands at 1 k-point): 4 s on 16 vCPUs (AMD EPYC).", "Our DFT code, r²SCAN single point with band energies (2 atoms, 10×10×10 k-mesh, bands at 4 k-points): 3 s on 4 vCPUs (AMD EPYC).", "Our DFT code, r²SCAN DFPT Γ-point phonons, permittivity and Born charges with their ground state (2 atoms, 432 k-points, 432-point k-mesh for the density and further k-points of its own for the field's response): 5 s on 4 vCPUs (AMD EPYC).", "pydefect, finite-size charge corrections, 7 runs: 2 to 5 s each on 4 vCPUs, summing to 21 s.", "Its runs, timed or not, include those on the perfect crystal, and any on an element, but not those behind its hull of competing phases."]}}